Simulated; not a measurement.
{"formula": "HfZr8", "space_group": "P6/mmm", "property": "electric field gradients and quadrupole couplings", "method": {"name": "r²SCAN", "program": "dft", "known_error": "In our tests on 74 crystals, 83 quadrupole couplings of various elements lay typically 10% from the measured ones, and within 25% four times in five, though small ones can be far off."}, "notes": ["The gradients are for atoms at rest. Vzz is the tensor's principal value of largest size. A coupling is the size of eQVzz/h, for the isotope's tabulated quadrupole moment Q (Stone, IAEA, INDC(NDS)-0833, 2021). A site's number counts its element's sites in the structure's order.", "Spin–orbit coupling is left out, which can move the gradients at and beside Hf. In our tests it moved some heavy elements' by next to nothing, and Bi's in Bi₂Se₃ by over half."], "caution": "Some of these results are doubtful; see the notes after them.", "structure": {"cell": {"a": 8.709, "c": 3.148}, "sites": [["Hf", "1a", 0, 0, 0], ["Zr", "2c", "1/3", "2/3", 0], ["Zr", "6k", 0.3318, 0, 0.5]], "relaxed_in": "r²SCAN", "starting_structure": "a guess, made by putting other elements into another crystal's structure, and relaxing or resizing it with learned potentials"}, "values": {"sites": {"Hf": {"Vzz_1e21_V_per_m2": -6.06, "asymmetry": 0.0, "Vzz_axis": "along c (towards a neighbouring Hf)", "isotope": "177Hf", "quadrupole_coupling_size_MHz": 493, "highest_NQR_line_MHz": 106}, "Zr1": {"Vzz_1e21_V_per_m2": -2.47, "asymmetry": 0.0, "isotope": "91Zr", "quadrupole_coupling_size_MHz": 10.5, "highest_NQR_line_MHz": 3.16}, "Zr2": {"Vzz_1e21_V_per_m2": -5.67, "asymmetry": 0.32, "isotope": "91Zr", "quadrupole_coupling_size_MHz": 24.1, "highest_NQR_line_MHz": 7.1}}}, "ground_state": {"method": "r²SCAN", "program": "dft", "energy_above_hull_meV_per_atom": 0, "magnetic_order": "none"}, "notes_on_the_results": {"notes": ["At Zr1 and Zr2, a coarser mesh of k-points may change the gradient by up to a quarter, or by 0.04 × 10²¹ V/m² where it is small."]}, "run_times": {"this_property": ["r²SCAN single point with electric field gradients (9 atoms, 2,600 k-points): 16 s on 16 vCPUs (AMD EPYC).", "r²SCAN single point with electric field gradients (9 atoms, 1,280 k-points): 26 s on 4 vCPUs (AMD EPYC).", "Together these used 6.0 vCPU-minutes."]}}